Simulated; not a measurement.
{"material": "amorphous Si₀.₉Ge₀.₁O₂ on Si", "family": "amorphous insulators on silicon, germanium and other cubic channels", "design": {"channel": "Si", "host": "Si", "guest": "Ge", "share": 0.1, "nitrogen": 0}, "what": "one periodic stack of amorphous Si₀.₉Ge₀.₁O₂ and Si(001), with two interfaces", "formula": "Ge4O100Si126", "method": "A stack is periodic, with two abrupt interfaces on Si(001), and has no native oxide, interlayer, hydrogen or fixed charge. The insulator has just enough extra anions to take the electrons of the faces' cut bonds. The insulator was melted and quenched between the faces by the learned potential PET-MAD, with every mass set to 25 u, under restraints that keep the channel whole, its back bonds free of anions, the anions apart and the film unpolarised. Then r²SCAN relaxed it for up to about eight steps at one k-point, with the channel's inner planes held, and lined up the two sides by the potentials at their atoms. The insulator's edges are medians over 6 cells of the glass alone, which PET-MAD quenched and r²SCAN relaxed. They are from PBE0 with 1/ε∞ of exact exchange, in one snapshot of PET-MAD's zero-point and 300 K vibrations. The channel's edges are HSE06's at r²SCAN's lattice, with the valence edge raised as spin–orbit coupling raises r²SCAN's. The code is our DFT code, but for the channel's lattice and spin–orbit shift and the glass's ε∞, which are VASP's.", "check_against_measurements": {"summary": "This method failed its check, against internal photoemission from one group on 12 channels and photoemission from seven groups on silicon. Between channels, a change in the insulator's conduction edge over the channel's valence edge was 0.68 eV off (root mean square), where 0.5 was allowed and predicting no change gives 0.70. A change of insulator was 0.69 eV off for electrons, against 0.64, and 0.87 for holes, against 0.92. Without silica, both were about twice as far off as predicting no change. Against internal photoemission, the conduction edges of insulators other than silica lay 0.5 eV too low on silicon, on average, and 0.5 eV too high on germanium. Barriers for holes were 0.7 eV too high on average, and Al₂O₃'s and HfO₂'s on silicon 0.9 to 2.3 eV too high. Nine of the alloy channels weren't compared, SiGe among them. The channel's gap, which the barrier for electrons subtracts, is unchecked, as are the density, the permittivity and the bonds.", "properties": {}}, "caveats": ["The potential feels no long-range field, and it sets where the ions near the interface end up, and so the interface's dipole. Melting eight pairs again in r²SCAN moved their mean barriers by up to 0.7 eV, and the standard errors leave that out.", "A stack has a gap if r²SCAN gives it over 0.3 eV at its one k-point. The others are averaged in, and the mean is unsound if they are the majority.", "By our own rule, a cell is partly crystallised if its cations' strongest Bragg peak is over half a perfect crystal's. Glassy ones have 0.15 to 0.4 of it, and some lie between.", "The hybrid's gaps of these glasses can miss those of real films by about 2 eV either way. Silica's is 9.9 eV against a measured 8.9 (Afanas'ev and Stesmans, 2000)."], "against_photoemission": "This very pair wasn't compared. In the check's SiO₂ on Si, the insulator's conduction edge over the channel's valence edge is 0.11 eV below the median of 3 series of measurements (whose values span 0.2 eV), and the barrier for holes is 1.13 eV above the median of 5 series of measurements (whose values span 0.5 eV). This design may miss by another amount.", "this_stack": {"electron_barrier_ev": null, "hole_barrier_ev": null, "r2scan_gap_at_one_k_point_ev": 0.111}, "mean_of_all_stacks": {"electron_barrier_ev": null, "hole_barrier_ev": null, "percent_with_a_gap": 40.0}, "partly_crystallised": false, "strongest_bragg_peak_of_the_cations": 0.249, "mean_atom_of_the_channel_faces": {"bonds_to_insulator_anions": 2.062, "bonds_to_insulator_cations": 0.0, "bonds_along_the_face": 0.0, "share_with_under_four_bonds": 0.0}, "largest_force_left_ev_angstrom": 0.111, "quench_ps": 13.8, "structure_from_learned_potential": {"lattice_angstrom": [[10.88, 0.0, 0.0], [0.0, 10.88, 0.0], [0.0, 0.0, 32.005]], "sites_fractional": [["Si", 0.9763, 0.9609, 0.425], ["Si", 0.281, 0.2367, 0.4258], ["Si", 0.0012, 0.5017, 0.4317], ["Si", 0.2911, 0.8045, 0.4295], ["Si", 0.506, 0.9955, 0.4172], ["Si", 0.7117, 0.1952, 0.4291], ["Si", 0.5471, 0.5284, 0.4289], ["Si", 0.7517, 0.7548, 0.4313], ["Si", 0.1353, 0.3743, 0.3895], ["Si", 0.3868, 0.1256, 0.376], ["Si", 0.136, 0.8798, 0.383], ["Si", 0.3841, 0.6321, 0.3902], ["Si", 0.633, 0.3685, 0.3867], ["Si", 0.872, 0.115, 0.3853], ["Si", 0.6354, 0.865, 0.3807], ["Si", 0.8788, 0.6253, 0.3862], ["Si", 0.0024, 0.2506, 0.3443], ["Si", 0.2509, 0.0034, 0.3383], ["Si", 0.0045, 0.7487, 0.342], ["Si", 0.2533, 0.5051, 0.3446], ["Si", 0.5087, 0.2588, 0.3388], ["Si", 0.7513, 0.9989, 0.3392], ["Si", 0.4996, 0.7474, 0.3407], ["Si", 0.7557, 0.498, 0.3425], ["Si", 0.125, 0.125, 0.2974], ["Si", 0.375, 0.375, 0.2974], ["Si", 0.125, 0.625, 0.2974], ["Si", 0.375, 0.875, 0.2974], ["Si", 0.625, 0.125, 0.2974], ["Si", 0.875, 0.375, 0.2974], ["Si", 0.625, 0.625, 0.2974], ["Si", 0.875, 0.875, 0.2974], ["Si", 0.0, 0.0, 0.255], ["Si", 0.25, 0.25, 0.255], ["Si", 0.0, 0.5, 0.255], ["Si", 0.25, 0.75, 0.255], ["Si", 0.5, 0.0, 0.255], ["Si", 0.75, 0.25, 0.255], ["Si", 0.5, 0.5, 0.255], ["Si", 0.75, 0.75, 0.255], ["Si", 0.125, 0.375, 0.2125], ["Si", 0.375, 0.125, 0.2125], ["Si", 0.125, 0.875, 0.2125], ["Si", 0.375, 0.625, 0.2125], ["Si", 0.625, 0.375, 0.2125], ["Si", 0.875, 0.125, 0.2125], ["Si", 0.625, 0.875, 0.2125], ["Si", 0.875, 0.625, 0.2125], ["Si", 0.0, 0.25, 0.17], ["Si", 0.25, 0.0, 0.17], ["Si", 0.0, 0.75, 0.17], ["Si", 0.25, 0.5, 0.17], ["Si", 0.5, 0.25, 0.17], ["Si", 0.75, 0.0, 0.17], ["Si", 0.5, 0.75, 0.17], ["Si", 0.75, 0.5, 0.17], ["Si", 0.125, 0.125, 0.1275], ["Si", 0.375, 0.375, 0.1275], ["Si", 0.125, 0.625, 0.1275], ["Si", 0.375, 0.875, 0.1275], ["Si", 0.625, 0.125, 0.1275], ["Si", 0.875, 0.375, 0.1275], ["Si", 0.625, 0.625, 0.1275], ["Si", 0.875, 0.875, 0.1275], ["Si", 0.0057, 0.996, 0.0853], ["Si", 0.2477, 0.252, 0.0851], ["Si", 0.997, 0.5016, 0.0861], ["Si", 0.2444, 0.7564, 0.0842], ["Si", 0.4971, 0.0054, 0.083], ["Si", 0.7464, 0.2514, 0.086], ["Si", 0.4903, 0.5069, 0.0881], ["Si", 0.7415, 0.7577, 0.0847], ["Si", 0.1105, 0.3688, 0.0441], ["Si", 0.3815, 0.1417, 0.0408], ["Si", 0.1336, 0.883, 0.0373], ["Si", 0.3577, 0.6199, 0.0443], ["Si", 0.6156, 0.3823, 0.0489], ["Si", 0.8707, 0.1182, 0.0475], ["Si", 0.6136, 0.88, 0.0383], ["Si", 0.8729, 0.6298, 0.0463], ["Si", 0.003, 0.2215, 0.0031], ["Si", 0.2404, 0.0474, 0.9958], ["Si", 0.9733, 0.7719, 0.0034], ["Si", 0.242, 0.4785, 0.0015], ["Si", 0.4782, 0.3024, 0.9991], ["Si", 0.772, 0.9854, 0.001], ["Si", 0.5041, 0.7182, 0.0034], ["Si", 0.7239, 0.5211, 0.0086], ["O", 0.3841, 0.2988, 0.7029], ["Si", 0.8774, 0.3828, 0.7979], ["O", 0.8294, 0.7013, 0.8701], ["O", 0.5342, 0.4423, 0.7589], ["Si", 0.6938, 0.7588, 0.8648], ["Si", 0.1205, 0.6849, 0.497], ["O", 0.2925, 0.5059, 0.5946], ["O", 0.2886, 0.4433, 0.7561], ["O", 0.854, 0.4376, 0.6114], ["Si", 0.0003, 0.329, 0.7136], ["O", 0.9159, 0.287, 0.8343], ["O", 0.5127, 0.4629, 0.4735], ["O", 0.9756, 0.7791, 0.7852], ["O", 0.1565, 0.5176, 0.9621], ["O", 0.5576, 0.0319, 0.8083], ["O", 0.4012, 0.9064, 0.4417], ["Si", 0.2963, 0.3379, 0.8568], ["Si", 0.828, 0.3121, 0.5871], ["O", 0.4406, 0.6139, 0.5385], ["O", 0.065, 0.554, 0.6211], ["O", 0.6827, 0.2847, 0.5875], ["O", 0.5662, 0.98, 0.616], ["O", 0.4233, 0.8394, 0.82], ["Si", 0.0705, 0.6018, 0.9307], ["Si", 0.4262, 0.9865, 0.828], ["O", 0.7267, 0.8062, 0.4793], ["Si", 0.5308, 0.7956, 0.7029], ["Si", 0.2466, 0.6178, 0.8643], ["O", 0.628, 0.7039, 0.8231], ["O", 0.4888, 0.3284, 0.5418], ["O", 0.562, 0.2895, 0.9588], ["O", 0.8442, 0.6299, 0.6546], ["O", 0.1929, 0.662, 0.8205], ["Si", 0.3079, 0.5513, 0.5467], ["Si", 0.8924, 0.3063, 0.4913], ["O", 0.6249, 0.6309, 0.0003], ["O", 0.7584, 0.4537, 0.9658], ["O", 0.3714, 0.9435, 0.5658], ["O", 0.7456, 0.3505, 0.7758], ["O", 0.7037, 0.9069, 0.8592], ["O", 0.5348, 0.7609, 0.7518], ["Si", 0.4989, 0.7262, 0.7987], ["Si", 0.2631, 0.3775, 0.7115], ["O", 0.0391, 0.0794, 0.8181], ["Si", 0.2098, 0.5528, 0.6335], ["O", 0.4077, 0.3719, 0.8249], ["O", 0.8733, 0.3322, 0.5401], ["O", 0.3406, 0.2466, 0.8957], ["O", 0.6844, 0.6826, 0.548], ["Ge", 0.8242, 0.1725, 0.9279], ["O", 0.8836, 0.8474, 0.4292], ["O", 0.3848, 0.6578, 0.88], ["Si", 0.5022, 0.2697, 0.675], ["Si", 0.8545, 0.5525, 0.8708], ["O", 0.7409, 0.0892, 0.6615], ["O", 0.2074, 0.7093, 0.7315], ["O", 0.884, 0.5129, 0.8226], ["Si", 0.985, 0.83, 0.5555], ["O", 0.8986, 0.2044, 0.6128], ["O", 0.7916, 0.0976, 0.8182], ["O", 0.3544, 0.3848, 0.9901], ["O", 0.1179, 0.1316, 0.9905], ["Si", 0.1076, 0.1162, 0.4852], ["O", 0.9664, 0.0129, 0.6582], ["O", 0.2122, 0.7795, 0.4724], ["O", 0.4187, 0.6033, 0.8001], ["O", 0.7478, 0.0596, 0.958], ["O", 0.1925, 0.1291, 0.4443], ["Si", 0.7468, 0.6435, 0.692], ["Si", 0.0742, 0.9327, 0.6373], ["O", 0.8714, 0.8763, 0.9922], ["O", 0.5822, 0.5087, 0.592], ["O", 0.9912, 0.7199, 0.5204], ["O", 0.6269, 0.3202, 0.6981], ["Si", 0.9359, 0.5176, 0.6423], ["O", 0.1663, 0.0247, 0.6115], ["O", 0.1507, 0.8807, 0.6768], ["Si", 0.2481, 0.7722, 0.6881], ["O", 0.6098, 0.9188, 0.6959], ["O", 0.1105, 0.8986, 0.5402], ["O", 0.5217, 0.5045, 0.9253], ["O", 0.7213, 0.2666, 0.9033], ["O", 0.9152, 0.2168, 0.6974], ["O", 0.6096, 0.6874, 0.6793], ["O", 0.9062, 0.4278, 0.4628], ["Si", 0.9172, 0.1408, 0.8401], ["O", 0.1602, 0.6767, 0.9008], ["O", 0.483, 0.3206, 0.6279], ["O", 0.6013, 0.0949, 0.4414], ["Si", 0.662, 0.4051, 0.7381], ["Si", 0.5076, 0.8974, 0.5796], ["Ge", 0.2214, 0.9949, 0.5614], ["Si", 0.8806, 0.1325, 0.657], ["O", 0.6018, 0.906, 0.5404], ["O", 0.0056, 0.702, 0.9607], ["O", 0.5072, 0.1233, 0.6761], ["O", 0.3017, 0.0504, 0.8086], ["O", 0.727, 0.4906, 0.8841], ["O", 0.4389, 0.7184, 0.9578], ["O", 0.9671, 0.5282, 0.9042], ["O", 0.011, 0.8291, 0.6065], ["Si", 0.5567, 0.6391, 0.5692], ["Si", 0.5561, 0.3621, 0.586], ["O", 0.4263, 0.0208, 0.8779], ["O", 0.737, 0.5223, 0.7205], ["O", 0.6483, 0.6327, 0.4378], ["O", 0.0906, 0.5794, 0.4632], ["O", 0.9154, 0.1046, 0.8895], ["O", 0.2485, 0.6893, 0.6461], ["Si", 0.6975, 0.9863, 0.8164], ["O", 0.2391, 0.4674, 0.8719], ["O", 0.3745, 0.2708, 0.4648], ["O", 0.3117, 0.0487, 0.9508], ["O", 0.1947, 0.2578, 0.8313], ["Si", 0.3202, 0.0976, 0.9027], ["Ge", 0.1669, 0.7907, 0.7823], ["Si", 0.4891, 0.6468, 0.9153], ["O", 0.6086, 0.73, 0.9046], ["O", 0.1435, 0.2894, 0.7135], ["Si", 0.4101, 0.4628, 0.7844], ["O", 0.2967, 0.4384, 0.5143], ["O", 0.2398, 0.4702, 0.6735], ["O", 0.8424, 0.8737, 0.5506], ["O", 0.022, 0.2357, 0.4893], ["Si", 0.4214, 0.3714, 0.4984], ["O", 0.5083, 0.7559, 0.5971], ["O", 0.3908, 0.82, 0.6898], ["Si", 0.8523, 0.8056, 0.7638], ["Si", 0.1797, 0.1093, 0.8318], ["O", 0.7737, 0.231, 0.4743], ["O", 0.9269, 0.2531, 0.9611], ["Si", 0.7179, 0.8178, 0.5283], ["O", 0.1985, 0.6438, 0.5375], ["Ge", 0.6543, 0.4035, 0.9253], ["O", 0.0171, 0.0031, 0.4728], ["O", 0.9762, 0.3724, 0.7609], ["O", 0.7512, 0.8999, 0.7788], ["Si", 0.6081, 0.026, 0.6613], ["O", 0.1998, 0.1136, 0.5256], ["O", 0.9722, 0.4461, 0.6846], ["O", 0.1905, 0.0642, 0.8804], ["O", 0.8109, 0.7472, 0.7215]]}, "structure_after_r2scan": {"lattice_angstrom": [[10.88, 0.0, 0.0], [0.0, 10.88, 0.0], [0.0, 0.0, 32.005]], "sites_fractional": [["Si", 0.9704, 0.9603, 0.4226], ["Si", 0.2789, 0.2332, 0.4252], ["Si", 0.0001, 0.5005, 0.4295], ["Si", 0.2875, 0.8033, 0.4277], ["Si", 0.5028, 0.995, 0.4155], ["Si", 0.7089, 0.1955, 0.427], ["Si", 0.5434, 0.5266, 0.4274], ["Si", 0.7472, 0.7538, 0.429], ["Si", 0.1344, 0.3717, 0.3887], ["Si", 0.3844, 0.126, 0.3746], ["Si", 0.133, 0.8792, 0.3818], ["Si", 0.3803, 0.6309, 0.3895], ["Si", 0.6301, 0.3675, 0.3857], ["Si", 0.8698, 0.1168, 0.3837], ["Si", 0.6315, 0.8651, 0.3786], ["Si", 0.8797, 0.6227, 0.3837], ["Si", 0.0016, 0.2501, 0.3437], ["Si", 0.2494, 0.0022, 0.338], ["Si", 0.0037, 0.749, 0.3412], ["Si", 0.2522, 0.5033, 0.3443], ["Si", 0.5079, 0.258, 0.3383], ["Si", 0.7502, 0.9985, 0.3389], ["Si", 0.4968, 0.7453, 0.3404], ["Si", 0.7533, 0.4967, 0.3421], ["Si", 0.125, 0.125, 0.2974], ["Si", 0.375, 0.375, 0.2974], ["Si", 0.125, 0.625, 0.2974], ["Si", 0.375, 0.875, 0.2974], ["Si", 0.625, 0.125, 0.2974], ["Si", 0.875, 0.375, 0.2974], ["Si", 0.625, 0.625, 0.2974], ["Si", 0.875, 0.875, 0.2974], ["Si", 0.0, 0.0, 0.255], ["Si", 0.25, 0.25, 0.255], ["Si", 0.0, 0.5, 0.255], ["Si", 0.25, 0.75, 0.255], ["Si", 0.5, 0.0, 0.255], ["Si", 0.75, 0.25, 0.255], ["Si", 0.5, 0.5, 0.255], ["Si", 0.75, 0.75, 0.255], ["Si", 0.125, 0.375, 0.2125], ["Si", 0.375, 0.125, 0.2125], ["Si", 0.125, 0.875, 0.2125], ["Si", 0.375, 0.625, 0.2125], ["Si", 0.625, 0.375, 0.2125], ["Si", 0.875, 0.125, 0.2125], ["Si", 0.625, 0.875, 0.2125], ["Si", 0.875, 0.625, 0.2125], ["Si", 0.0, 0.25, 0.17], ["Si", 0.25, 0.0, 0.17], ["Si", 0.0, 0.75, 0.17], ["Si", 0.25, 0.5, 0.17], ["Si", 0.5, 0.25, 0.17], ["Si", 0.75, 0.0, 0.17], ["Si", 0.5, 0.75, 0.17], ["Si", 0.75, 0.5, 0.17], ["Si", 0.125, 0.125, 0.1275], ["Si", 0.375, 0.375, 0.1275], ["Si", 0.125, 0.625, 0.1275], ["Si", 0.375, 0.875, 0.1275], ["Si", 0.625, 0.125, 0.1275], ["Si", 0.875, 0.375, 0.1275], ["Si", 0.625, 0.625, 0.1275], ["Si", 0.875, 0.875, 0.1275], ["Si", 0.006, 0.996, 0.0848], ["Si", 0.2479, 0.2518, 0.0847], ["Si", 0.9972, 0.5015, 0.0855], ["Si", 0.245, 0.7555, 0.0835], ["Si", 0.4974, 0.0049, 0.0825], ["Si", 0.7466, 0.2515, 0.0855], ["Si", 0.4907, 0.5063, 0.0875], ["Si", 0.7417, 0.7565, 0.0842], ["Si", 0.1104, 0.3679, 0.0431], ["Si", 0.3818, 0.1415, 0.0398], ["Si", 0.133, 0.8823, 0.0359], ["Si", 0.3582, 0.6188, 0.043], ["Si", 0.6166, 0.3829, 0.0475], ["Si", 0.8711, 0.1178, 0.0464], ["Si", 0.6128, 0.8776, 0.0371], ["Si", 0.873, 0.6291, 0.0449], ["Si", 0.0052, 0.2191, 0.0017], ["Si", 0.2405, 0.0462, 0.9955], ["Si", 0.973, 0.7713, 0.0019], ["Si", 0.2433, 0.4759, 0.0005], ["Si", 0.4784, 0.3018, 0.9981], ["Si", 0.7727, 0.9825, 0.0006], ["Si", 0.5047, 0.7146, 0.001], ["Si", 0.7247, 0.5212, 0.0067], ["O", 0.3789, 0.2889, 0.6994], ["Si", 0.8754, 0.373, 0.7975], ["O", 0.8292, 0.6949, 0.8662], ["O", 0.5281, 0.4293, 0.7571], ["Si", 0.6929, 0.7509, 0.8622], ["Si", 0.1178, 0.6833, 0.4948], ["O", 0.2827, 0.5013, 0.5933], ["O", 0.2859, 0.4339, 0.7541], ["O", 0.8568, 0.4406, 0.6057], ["Si", 0.9944, 0.3146, 0.7116], ["O", 0.9207, 0.2794, 0.8333], ["O", 0.5098, 0.4637, 0.4724], ["O", 0.9779, 0.764, 0.7801], ["O", 0.1571, 0.5156, 0.961], ["O", 0.5588, 0.0259, 0.8062], ["O", 0.3984, 0.9046, 0.4387], ["Si", 0.2952, 0.3324, 0.8568], ["Si", 0.8315, 0.312, 0.5836], ["O", 0.4333, 0.6123, 0.5381], ["O", 0.0605, 0.5567, 0.622], ["O", 0.6859, 0.2891, 0.5808], ["O", 0.5464, 0.9907, 0.6101], ["O", 0.424, 0.8344, 0.819], ["Si", 0.0702, 0.5993, 0.93], ["Si", 0.4279, 0.9815, 0.8271], ["O", 0.7233, 0.8013, 0.477], ["Si", 0.529, 0.7883, 0.7], ["Si", 0.2445, 0.6078, 0.8643], ["O", 0.6292, 0.6988, 0.8193], ["O", 0.4837, 0.328, 0.5409], ["O", 0.5618, 0.2856, 0.9575], ["O", 0.836, 0.6185, 0.6552], ["O", 0.193, 0.6436, 0.8191], ["Si", 0.3009, 0.5485, 0.5461], ["Si", 0.8914, 0.3068, 0.4877], ["O", 0.6266, 0.6297, 0.9955], ["O", 0.7602, 0.4515, 0.9641], ["O", 0.3639, 0.9353, 0.5571], ["O", 0.7413, 0.3387, 0.7769], ["O", 0.7024, 0.8993, 0.8573], ["O", 0.5358, 0.7719, 0.7498], ["Si", 0.4996, 0.7251, 0.7958], ["Si", 0.2583, 0.3659, 0.7102], ["O", 0.0409, 0.0721, 0.8179], ["Si", 0.2052, 0.5474, 0.6339], ["O", 0.4034, 0.375, 0.8246], ["O", 0.8837, 0.3254, 0.5369], ["O", 0.3435, 0.2398, 0.8943], ["O", 0.6759, 0.6762, 0.5453], ["Ge", 0.8242, 0.1681, 0.9278], ["O", 0.8761, 0.8474, 0.425], ["O", 0.3852, 0.6463, 0.8769], ["Si", 0.5024, 0.2583, 0.675], ["Si", 0.8554, 0.5462, 0.8691], ["O", 0.7353, 0.0837, 0.6523], ["O", 0.2094, 0.7094, 0.7321], ["O", 0.8842, 0.505, 0.8206], ["Si", 0.98, 0.8231, 0.5529], ["O", 0.899, 0.2039, 0.6098], ["O", 0.793, 0.0932, 0.8178], ["O", 0.3549, 0.3836, 0.987], ["O", 0.1201, 0.132, 0.9869], ["Si", 0.1017, 0.1146, 0.4823], ["O", 0.9601, 0.0038, 0.6519], ["O", 0.2097, 0.7788, 0.4705], ["O", 0.4185, 0.6035, 0.7929], ["O", 0.7454, 0.0569, 0.9574], ["O", 0.1948, 0.1213, 0.443], ["Si", 0.7389, 0.6301, 0.6931], ["Si", 0.0717, 0.9221, 0.6347], ["O", 0.8718, 0.875, 0.989], ["O", 0.5732, 0.5063, 0.5918], ["O", 0.986, 0.7157, 0.5167], ["O", 0.6263, 0.3085, 0.6982], ["Si", 0.9314, 0.5115, 0.6414], ["O", 0.1667, 0.0123, 0.6091], ["O", 0.1453, 0.8707, 0.6744], ["Si", 0.2474, 0.7681, 0.6883], ["O", 0.6151, 0.9002, 0.6846], ["O", 0.1004, 0.8971, 0.5362], ["O", 0.5222, 0.4963, 0.9223], ["O", 0.7229, 0.2612, 0.9019], ["O", 0.9108, 0.2012, 0.6946], ["O", 0.5997, 0.6681, 0.6799], ["O", 0.9002, 0.4305, 0.4596], ["Si", 0.9193, 0.1335, 0.8404], ["O", 0.1603, 0.6737, 0.8996], ["O", 0.4914, 0.3059, 0.6267], ["O", 0.5998, 0.0939, 0.4385], ["Si", 0.6587, 0.3922, 0.739], ["Si", 0.4989, 0.8969, 0.5752], ["Ge", 0.2135, 0.9896, 0.5581], ["Si", 0.8765, 0.1249, 0.6526], ["O", 0.5965, 0.9012, 0.5368], ["O", 0.0042, 0.7006, 0.959], ["O", 0.5081, 0.1115, 0.6769], ["O", 0.3031, 0.0442, 0.8075], ["O", 0.7284, 0.4841, 0.8823], ["O", 0.4379, 0.7111, 0.9552], ["O", 0.9692, 0.5258, 0.9021], ["O", 0.0115, 0.8182, 0.6031], ["Si", 0.5498, 0.6367, 0.5689], ["Si", 0.5557, 0.3584, 0.5849], ["O", 0.4294, 0.0156, 0.8768], ["O", 0.7352, 0.5081, 0.7209], ["O", 0.6477, 0.63, 0.4335], ["O", 0.0909, 0.58, 0.4595], ["O", 0.9154, 0.0979, 0.8895], ["O", 0.2519, 0.6805, 0.647], ["Si", 0.6991, 0.982, 0.8155], ["O", 0.2337, 0.4585, 0.8729], ["O", 0.3729, 0.2718, 0.4631], ["O", 0.3148, 0.0436, 0.9505], ["O", 0.1972, 0.2509, 0.8301], ["Si", 0.3235, 0.0913, 0.9025], ["Ge", 0.1649, 0.7797, 0.7852], ["Si", 0.4881, 0.6381, 0.9133], ["O", 0.6063, 0.7212, 0.9011], ["O", 0.1386, 0.2775, 0.7117], ["Si", 0.4061, 0.4592, 0.7828], ["O", 0.2922, 0.4385, 0.5121], ["O", 0.233, 0.4577, 0.672], ["O", 0.837, 0.8657, 0.5484], ["O", 0.0198, 0.2373, 0.4797], ["Si", 0.4182, 0.3722, 0.4975], ["O", 0.505, 0.7578, 0.5951], ["O", 0.3893, 0.8189, 0.6875], ["Si", 0.8502, 0.7956, 0.7631], ["Si", 0.1816, 0.1025, 0.8315], ["O", 0.7698, 0.2335, 0.4719], ["O", 0.9278, 0.2511, 0.9596], ["Si", 0.7121, 0.8113, 0.5263], ["O", 0.1931, 0.6418, 0.5355], ["Ge", 0.6559, 0.3978, 0.9245], ["O", 0.0099, 0.0024, 0.47], ["O", 0.9667, 0.3612, 0.758], ["O", 0.7576, 0.8982, 0.7777], ["Si", 0.6032, 0.0192, 0.6556], ["O", 0.1847, 0.1141, 0.5246], ["O", 0.9661, 0.4271, 0.6805], ["O", 0.1942, 0.0573, 0.8799], ["O", 0.798, 0.737, 0.7221]]}, "definitions": "The barrier for holes is the channel's valence edge less the insulator's, and that for electrons is the insulator's conduction edge less the channel's. By our own rule, the glass's valence edge passes over one filled level for every 20 anions, which in oxides usually puts it 0.2 to 0.7 eV under the highest, and with nitrogen can put it further. Its conduction edge passes over up to as many empty levels that are spread over fewer than ten atoms.", "notes_on_the_results": {"why_null": "Most of this design's stacks have no gap, so charge can cross their interfaces and pin the line-up. The mean barriers are left null, as are those of each stack with no gap."}, "run_times": ["r²SCAN and HSE06 on the channel's crystal in our DFT code (8 atoms): 26 s on 16 vCPUs (Intel Xeon).", "melt, quench and vibrations of the glass with PET-MAD, 6 runs (117 atoms): 914 to 1,904 s each on 4 vCPUs (AMD EPYC, Intel Xeon).", "r²SCAN relaxation of the glass in our DFT code, 6 runs (117 atoms): 102 to 720 s each on 16 vCPUs (AMD EPYC, Intel Xeon).", "levels of the glass in our DFT code, once with HSE06 and twice with dielectric-dependent PBE0, 6 runs (117 atoms): 226 to 558 s each on 16 vCPUs (AMD EPYC, Intel Xeon).", "melt and quench of the insulator on the channel with PET-MAD, 10 runs (230 atoms): 551 to 1,317 s each on 16 vCPUs (AMD EPYC, Intel Xeon).", "r²SCAN relaxation of the stack in our DFT code, 10 runs (230 atoms): 90 to 195 s each on 16 vCPUs (AMD EPYC, Intel Xeon)."]}